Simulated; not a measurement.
{"formula": "MgSnSb2", "space_group": "I-42d", "property": "band gap under pressure", "method": {"name": "r²SCAN+rVV10, from cells of slightly less and more volume with the shape and atoms relaxed, at 0 K", "program": "dft", "known_error": "In our tests of r²SCAN on nine mostly stiff crystals without moments, the gap's dE/d ln V was on average 1.0 eV from the measured one and its dE/dP 7 meV per GPa, though a soft crystal's error per GPa can be many times that."}, "notes": ["The slopes leave out spin–orbit coupling, which can change them.", "The remaining notes are on the crystal's structure and ground state.", "Without spin–orbit coupling, a narrow gap in r²SCAN+rVV10 of a compound of Sb, Te, Hg or Tl can be too wide as well as too narrow.", "With spin–orbit coupling a gap in r²SCAN+rVV10 is usually too narrow, so it needn't be nearer the real one than the gap without."], "structure": {"cell": {"a": 6.538, "c": 12.842}, "sites": [["Mg", "4a", 0, 0, 0], ["Sn", "4b", 0, 0, 0.5], ["Sb", "8d", 0.249, 0.25, 0.125]], "relaxed_in": "r²SCAN+rVV10", "starting_structure": "a calculated one, made by putting other elements into a structure from the Materials Project or the Crystallography Open Database and relaxing it with the learned potential PET-OMat"}, "values": {"gap_slope_with_pressure_meV_per_GPa": 113, "gap_slope_with_log_volume_eV": -4.78, "least_direct_gap_slope_with_log_volume_eV": -4.78, "hydrostatic_bulk_modulus_GPa": 42.2}, "ground_state": {"method": "r²SCAN+rVV10", "program": "dft", "energy_above_hull_meV_per_atom": 22, "band_gap_eV": 0.8, "band_gap_with_spin_orbit_eV": 0.62, "magnetic_order": "none"}, "notes_on_the_results": {"notes": ["With 2% less and more volume (steps of 0.02 in ln V), and the shape and atoms relaxed, the pressure changes by +0.88 and −0.81 GPa, which is a bulk modulus of 42.2 GPa. Each 1% of volume changes a by 0.34% and c by 0.33%.", "The r²SCAN+rVV10 gap changes by +96 meV when squeezed and by −95 meV when stretched, so dE/d ln V is −4.78 eV and dE/dP is 113.2 meV per GPa.", "The gap stays direct, so the least direct gap has nearly the same slope."]}, "run_times": {"this_property": ["r²SCAN+rVV10 relaxation in a fixed cell, 5 runs (8 atoms, 147 k-points): from 5 s (1 step) to 14 s (3 steps) on 16 vCPUs (AMD EPYC), summing to 44 s.", "r²SCAN+rVV10 single point with band energies, 3 runs (8 atoms, bands at 31 k-points): from 12 s (75 k-points) to 18 s (5×5×5 k-mesh) on 4 vCPUs (AMD EPYC), summing to 46 s.", "Together these used 15 vCPU-minutes."]}}